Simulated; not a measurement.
{"formula": "K2NpPuS4", "space_group": "P2/m", "property": "refractive index and optical absorption", "method": {"name": "r²SCAN+rVV10 by independent particles, moved to HSE06's gap, without excitons, local fields, phonons or spin–orbit coupling", "program": "dft", "known_error": "We have no test on magnets, and in our tests on 54 other crystals with direct gaps over 1.2 eV, it missed the refractive index measured below the gap by 3% on average."}, "notes": ["Spin–orbit coupling, which is left out, splits a partly filled f shell, and may change the gap and this spectrum markedly.", "The onsets share the error of HSE06's gap. We have no test on such magnets, and in our tests on four magnetic dioxides of actinides HSE06 missed the measured gap by 0.3 eV on average.", "Coordinates of k are in the reciprocal axes of the conventional cell.", "The remaining notes are on the crystal's structure and ground state.", "A partly filled 5f shell has several states in r²SCAN, and a calculation can end in one that is up to 0.1 eV per atom above the lowest, with another gap and another ranking of the magnetic orders.", "The ground state's moments on neptunium and plutonium are the spins alone, without the orbital moments that spin–orbit coupling brings. The real moments on neptunium and plutonium, and their order, may be quite different, or they may vanish.", "r²SCAN puts the filled 5f levels of neptunium and plutonium too high and the empty ones too low, so the real gap may be much wider than r²SCAN's.", "The ground state's two gaps alone don't show whether spin–orbit coupling has inverted the bands.", "r²SCAN+rVV10 can choose the wrong magnetic order, or give one to a crystal that really has none."], "caution": "Some of these results are doubtful; see the notes after them.", "structure": {"cell": {"a": 7.148, "b": 4.157, "c": 7.628, "beta": 108.3}, "sites": [["K", "1a", 0, 0, 0], ["K", "1e", 0.5, 0.5, 0], ["Np", "1f", 0, 0.5, 0.5], ["Pu", "1g", 0.5, 0, 0.5], ["S", "2m", 0.2362, 0, 0.7073], ["S", "2n", 0.2647, 0.5, 0.2934]], "relaxed_in": "r²SCAN+rVV10", "starting_structure": "a calculated one from the Alexandria database"}, "values": {"refractive_index_at_long_wavelengths": 2.41, "electronic_permittivity": 5.82, "refractive_index_at_589_nm": 2.42, "refractive_index_at_589_nm_by_polarisation": {"nearly perpendicular to the bc plane": 2.27, "at 4° from c": 2.26, "along b": 2.8}, "birefringence_at_long_wavelengths": 0.45, "birefringence_at_589_nm": 0.543, "abbe_number": null, "onset_of_direct_absorption_at_1_per_μm_eV": 1.58, "onset_above_band_gap_eV": 0.14, "onset_of_direct_absorption_at_10_per_μm_eV": 1.87, "direct_absorption_at_589_nm_per_μm": 17, "efficiency_of_an_ideal_solar_cell_0.5_μm_thick_by_direct_absorption_percent": 28.1}, "ground_state": {"method": "r²SCAN+rVV10", "program": "dft", "energy_above_hull_meV_per_atom": 0, "magnetic_order": "ferromagnetic", "kind_of_order_is_decided_in_this_method": false}, "notes_on_the_results": {"notes": ["Every transition is moved up by 0.99 eV, which makes the least direct gap 1.45 eV, as in HSE06. That is also its band gap, to within 0.02 eV.", "The transition across r²SCAN+rVV10's least direct gap, at the zone-boundary point k = (0.5, 0.5, −0.5), is forbidden or nearly so: its Kane energy 2|p|²/m is under 0.01 eV. The first transition at that point whose mean Kane energy is 1 eV or more lies 2.96 eV higher.", "Some polarisation reaches 1 per μm at 1.54 eV, and at 1.88 eV all of them do, a spread of 0.34 eV. The first polarisation lies along b and the last nearly perpendicular to the ab plane, 90° apart.", "Up to 8 eV, the mean ε₂, smoothed by 0.1 eV, has peaks of 4.1 at 2.0 eV and 5.1 at 6.4 eV.", "Light of 589 nm lies above the direct gap, so the index there is the real part of a complex one, which we haven't tested and which can change fast with the wavelength. The mean index doesn't rise from 656 nm to 486, where it is 2.87 and 2.26, so it has no Abbe number.", "Sunlight (AM1.5G) offers 31.5 mA/cm² above the band gap of 1.43 eV, of which a film 500 nm thick on a mirror, with no reflection at its front, absorbs 27.0. With only the radiative loss of a perfect absorber with that gap, a film's efficiency would be 28.1%. That is as uncertain as the absorption near the edge.", "The shift exceeds the gap that it corrects, so the strength of the absorption near the edge is uncertain. Where that absorption is strong, the index is uncertain too, even at long wavelengths. In a magnet one shift for all transitions is crude, and those within an ion's own shell, which colour many such crystals, are missing. With Np and Pu, spin–orbit coupling could lower the edge by anything from almost nothing to about 1.2 eV, and no value from this spectrum is corrected for that. If p, d or f levels of Np and Pu form a band edge, spin–orbit coupling mixes them, which can brighten a weak or forbidden transition, though not one that parity forbids, and can shrink the spread between polarisations. r²SCAN+rVV10 misplaces the f levels of Np and Pu, so the transitions from or to them are unreliable.", "The remaining notes are on the crystal's structure and ground state.", "The magnetic order is undecided, since the lowest states are too close to rank with confidence."]}, "run_times": {"this_property": ["HSE06 single point with band energies, 2 runs (8 atoms, 45 k-points, bands at 9 k-points, spin-polarised): 5.9 to 24 min each on 16 vCPUs (Intel Xeon).", "PBEsol+U single point, 2 runs (8 atoms, 12 k-points, spin-polarised): 17 to 98 s each on 4 vCPUs (Intel Xeon).", "PBEsol+U search for the lowest filling of the orbitals (8 atoms, 12 k-points, spin-polarised, light settings): 2.7 min on 4 vCPUs (Intel Xeon).", "r²SCAN+rVV10 single point with independent-particle optics, 2 runs (8 atoms, 200 k-points, spin-polarised): 1.9 min (1 k-point for the optics, 35 empty bands) and 7.4 min (64 empty bands, k·p interpolation between the k-points) on 16 vCPUs (Intel Xeon).", "Together these used 11 vCPU-hours."]}}